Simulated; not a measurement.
{"formula": "Cu3ZnGe", "space_group": "P-1", "property": "Bader charges", "method": {"name": "r²SCAN, with Bader's analysis of the density", "program": "our DFT code", "known_error": "In our tests on over 100 crystals, our DFT code's and VASP's mean charges of an element differed by 0.01 e in the median, and by about 0.3 e at most, in perchlorates, where our DFT code's match a calculation with all the electrons."}, "notes": ["A Bader charge is not an oxidation state: in a salt it's usually smaller, and in an alloy it also counts how the atoms share the space.", "Our own script averages the atoms' charges, and gives any maximum of the density on a bond between two like atoms of a non-metal or metalloid to those atoms.", "Electrons between the atoms, as in an electride, count as an atom's unless the density has a maximum there."], "values": {"mean_charges_e": {"Cu": -0.05, "Zn": 0.26, "Ge": -0.1}, "mean_basin_volumes_Å3": {"Cu": 12.5, "Zn": 12.4, "Ge": 16.9}}, "structure": {"cell": {"a": 4.459, "b": 4.853, "c": 6.797, "alpha": 86.84, "beta": 85.05, "gamma": 65.63}, "sites": [["Cu", "2i", 0.0115, 0.1922, 0.361], ["Cu", "2i", 0.2935, 0.4394, 0.9132], ["Cu", "2i", 0.4499, 0.2675, 0.5509], ["Zn", "2i", 0.1256, 0.6518, 0.2729], ["Ge", "2i", 0.4212, 0.8944, 0.8143]], "relaxed_in": "r²SCAN", "starting_structure": "a calculated one from the Alexandria database"}, "ground_state": {"method": "r²SCAN", "program": "our DFT code", "energy_above_hull_meV_per_atom": 84, "magnetic_order": "none"}, "run_times": {"this_property": ["Our DFT code, r²SCAN single point with Bader charges (10 atoms, 660 k-points): 15 s on 16 vCPUs (AMD EPYC)."]}}